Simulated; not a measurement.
{"series": "Core levels after adsorption of aniline on amorphous Al₂O₃", "what_changes": "how the surface is ended", "about": "These values are gathered from the members' own records, and the series may have further members that aren't given here. A pair of members is compared in the methods that have both. The methods disagree on it if two put it in opposite orders, each by more than any stated margin, and it's otherwise too close to tell if one is within that margin. Signs are counted likewise. A percentage is null where the mean size is within the margin. Agreement between methods doesn't show that they're right.", "quantities": [{"quantity": "N 1s binding energy from the clean face's vacuum level, in eV", "methods_and_checks": ["Plane-wave PAW DFT in VASP 6.6.1, as the difference of total energies with and without a core hole, corrected on a surface for the hole's periodic images. Each functional takes the same structure, which r²SCAN+rVV10 in our DFT code relaxed, mostly from a learned potential's proposal. Each element's binding energies are tied to one measured line, so the functionals' agreement on their size shows little, and it's their changes between members that test them. The runs have a frozen core, and on our test molecules r²SCAN's 2p shifts of Al, Si, P and S were on average 6 to 7% larger than all-electron PySCF's, by up to 0.6 eV, and some metals' were off by as large a share or more. A small shift whose initial- and final-state parts nearly cancel can be off by a larger one. A member with unlike atoms of an element gives the sort that its note names. Unless the quantity names an element, that atom can be of another element from one member to the next, as the one that binds comes first. Outside metals each face has its own zero, its vacuum level, so a change of binding energy between faces includes that of their potentials, and spectra wouldn't show it as it stands. Members can differ in their site and coverage, and their own records have the known errors."], "members": [{"member": "bare amorphous Al₂O₃", "note": "1s of N in aniline, bonded to 2 H and C, and to Al of the surface", "r²SCAN": 407.24, "HSE06": 407.29, "PBEsol": 407.18}, {"member": "amorphous Al₂O₃ with 7.2 F per nm²", "note": "1s of N in aniline, bonded to 2 H and C, and to Al of the surface; its sort is unchecked against measurements", "r²SCAN": 407.25, "HSE06": 407.32, "PBEsol": 407.21}, {"member": "amorphous Al₂O₃ with 7.2 OH per nm²", "note": "1s of N in aniline, bonded to 2 H and C, and to Al of the surface", "r²SCAN": 406.16, "HSE06": 406.22, "PBEsol": 406.1}], "agreement": {"margin": 0.1, "all methods": {"on_each_member's_sign": {"agree": 3, "disagree": 0}, "on_each_pair's_order": {"agree": 2, "disagree": 0, "too_close_to_tell": 1}}, "HSE06 against r²SCAN": {"on_each_member's_sign": {"agree": 3, "disagree": 0}, "on_each_pair's_order": {"agree": 2, "disagree": 0, "too_close_to_tell": 1}, "mean_difference": 0.06, "mean_absolute_difference_as_percent_of_the_mean_size": 0.0, "mean_absolute_difference_in_changes_between_members_as_percent_of_their_mean_size": 1.8}, "PBEsol against r²SCAN": {"on_each_member's_sign": {"agree": 3, "disagree": 0}, "on_each_pair's_order": {"agree": 2, "disagree": 0, "too_close_to_tell": 1}, "mean_difference": -0.0533, "mean_absolute_difference_as_percent_of_the_mean_size": 0.0, "mean_absolute_difference_in_changes_between_members_as_percent_of_their_mean_size": 1.8}}}, {"quantity": "shift from free aniline's N bonded to 2 H and C, in eV", "methods_and_checks": ["Plane-wave PAW DFT in VASP 6.6.1, as the difference of total energies with and without a core hole, corrected on a surface for the hole's periodic images. Each functional takes the same structure, which r²SCAN+rVV10 in our DFT code relaxed, mostly from a learned potential's proposal. Each element's binding energies are tied to one measured line, so the functionals' agreement on their size shows little, and it's their changes between members that test them. The runs have a frozen core, and on our test molecules r²SCAN's 2p shifts of Al, Si, P and S were on average 6 to 7% larger than all-electron PySCF's, by up to 0.6 eV, and some metals' were off by as large a share or more. A small shift whose initial- and final-state parts nearly cancel can be off by a larger one. A member with unlike atoms of an element gives the sort that its note names. Unless the quantity names an element, that atom can be of another element from one member to the next, as the one that binds comes first. Outside metals each face has its own zero, its vacuum level, so a change of binding energy between faces includes that of their potentials, and spectra wouldn't show it as it stands. Members can differ in their site and coverage, and their own records have the known errors."], "members": [{"member": "bare amorphous Al₂O₃", "note": "1s of N in aniline, bonded to 2 H and C, and to Al of the surface; counted from free aniline's N bonded to 2 H and C", "r²SCAN": 1.96, "HSE06": 2.01, "PBEsol": 1.87}, {"member": "amorphous Al₂O₃ with 7.2 F per nm²", "note": "1s of N in aniline, bonded to 2 H and C, and to Al of the surface; counted from free aniline's N bonded to 2 H and C; its sort is unchecked against measurements", "r²SCAN": 1.97, "HSE06": 2.04, "PBEsol": 1.9}, {"member": "amorphous Al₂O₃ with 7.2 OH per nm²", "note": "1s of N in aniline, bonded to 2 H and C, and to Al of the surface; counted from free aniline's N bonded to 2 H and C", "r²SCAN": 0.88, "HSE06": 0.94, "PBEsol": 0.8}], "agreement": {"margin": 0.1, "all methods": {"on_each_member's_sign": {"agree": 3, "disagree": 0}, "on_each_pair's_order": {"agree": 2, "disagree": 0, "too_close_to_tell": 1}}, "HSE06 against r²SCAN": {"on_each_member's_sign": {"agree": 3, "disagree": 0}, "on_each_pair's_order": {"agree": 2, "disagree": 0, "too_close_to_tell": 1}, "mean_difference": 0.06, "mean_absolute_difference_as_percent_of_the_mean_size": 3.7, "mean_absolute_difference_in_changes_between_members_as_percent_of_their_mean_size": 1.8}, "PBEsol against r²SCAN": {"on_each_member's_sign": {"agree": 3, "disagree": 0}, "on_each_pair's_order": {"agree": 2, "disagree": 0, "too_close_to_tell": 1}, "mean_difference": -0.08, "mean_absolute_difference_as_percent_of_the_mean_size": 5.0, "mean_absolute_difference_in_changes_between_members_as_percent_of_their_mean_size": 1.8}}}, {"quantity": "C 1s binding energy from the clean face's vacuum level, in eV", "methods_and_checks": ["Plane-wave PAW DFT in VASP 6.6.1, as the difference of total energies with and without a core hole, corrected on a surface for the hole's periodic images. Each functional takes the same structure, which r²SCAN+rVV10 in our DFT code relaxed, mostly from a learned potential's proposal. Each element's binding energies are tied to one measured line, so the functionals' agreement on their size shows little, and it's their changes between members that test them. The runs have a frozen core, and on our test molecules r²SCAN's 2p shifts of Al, Si, P and S were on average 6 to 7% larger than all-electron PySCF's, by up to 0.6 eV, and some metals' were off by as large a share or more. A small shift whose initial- and final-state parts nearly cancel can be off by a larger one. A member with unlike atoms of an element gives the sort that its note names. Unless the quantity names an element, that atom can be of another element from one member to the next, as the one that binds comes first. Outside metals each face has its own zero, its vacuum level, so a change of binding energy between faces includes that of their potentials, and spectra wouldn't show it as it stands. Members can differ in their site and coverage, and their own records have the known errors."], "members": [{"member": "bare amorphous Al₂O₃", "note": "1s of C in aniline, bonded to 2 C and N", "r²SCAN": 292.15, "HSE06": 292.23, "PBEsol": 292.15}, {"member": "amorphous Al₂O₃ with 7.2 F per nm²", "note": "1s of C in aniline, bonded to 2 C and N; its sort is unchecked against measurements", "r²SCAN": 292.24, "HSE06": 292.32, "PBEsol": 292.26}, {"member": "amorphous Al₂O₃ with 7.2 OH per nm²", "note": "1s of C in aniline, bonded to 2 C and N", "r²SCAN": 291.52, "HSE06": 291.6, "PBEsol": 291.52}], "agreement": {"margin": 0.1, "all methods": {"on_each_member's_sign": {"agree": 3, "disagree": 0}, "on_each_pair's_order": {"agree": 2, "disagree": 0, "too_close_to_tell": 1}}, "HSE06 against r²SCAN": {"on_each_member's_sign": {"agree": 3, "disagree": 0}, "on_each_pair's_order": {"agree": 2, "disagree": 0, "too_close_to_tell": 1}, "mean_difference": 0.08, "mean_absolute_difference_as_percent_of_the_mean_size": 0.0, "mean_absolute_difference_in_changes_between_members_as_percent_of_their_mean_size": 0.0}, "PBEsol against r²SCAN": {"on_each_member's_sign": {"agree": 3, "disagree": 0}, "on_each_pair's_order": {"agree": 2, "disagree": 0, "too_close_to_tell": 1}, "mean_difference": 0.00667, "mean_absolute_difference_as_percent_of_the_mean_size": 0.0, "mean_absolute_difference_in_changes_between_members_as_percent_of_their_mean_size": 2.8}}}, {"quantity": "shift from free aniline's C bonded to N and 2 C, in eV", "methods_and_checks": ["Plane-wave PAW DFT in VASP 6.6.1, as the difference of total energies with and without a core hole, corrected on a surface for the hole's periodic images. Each functional takes the same structure, which r²SCAN+rVV10 in our DFT code relaxed, mostly from a learned potential's proposal. Each element's binding energies are tied to one measured line, so the functionals' agreement on their size shows little, and it's their changes between members that test them. The runs have a frozen core, and on our test molecules r²SCAN's 2p shifts of Al, Si, P and S were on average 6 to 7% larger than all-electron PySCF's, by up to 0.6 eV, and some metals' were off by as large a share or more. A small shift whose initial- and final-state parts nearly cancel can be off by a larger one. A member with unlike atoms of an element gives the sort that its note names. Unless the quantity names an element, that atom can be of another element from one member to the next, as the one that binds comes first. Outside metals each face has its own zero, its vacuum level, so a change of binding energy between faces includes that of their potentials, and spectra wouldn't show it as it stands. Members can differ in their site and coverage, and their own records have the known errors."], "members": [{"member": "bare amorphous Al₂O₃", "note": "1s of C in aniline, bonded to 2 C and N; counted from free aniline's C bonded to N and 2 C", "r²SCAN": 0.81, "HSE06": 0.82, "PBEsol": 0.75}, {"member": "amorphous Al₂O₃ with 7.2 F per nm²", "note": "1s of C in aniline, bonded to 2 C and N; counted from free aniline's C bonded to N and 2 C; its sort is unchecked against measurements", "r²SCAN": 0.9, "HSE06": 0.91, "PBEsol": 0.86}, {"member": "amorphous Al₂O₃ with 7.2 OH per nm²", "note": "1s of C in aniline, bonded to 2 C and N; counted from free aniline's C bonded to N and 2 C", "r²SCAN": 0.19, "HSE06": 0.2, "PBEsol": 0.12}], "agreement": {"margin": 0.1, "all methods": {"on_each_member's_sign": {"agree": 3, "disagree": 0}, "on_each_pair's_order": {"agree": 2, "disagree": 0, "too_close_to_tell": 1}}, "HSE06 against r²SCAN": {"on_each_member's_sign": {"agree": 3, "disagree": 0}, "on_each_pair's_order": {"agree": 2, "disagree": 0, "too_close_to_tell": 1}, "mean_difference": 0.01, "mean_absolute_difference_as_percent_of_the_mean_size": 1.6, "mean_absolute_difference_in_changes_between_members_as_percent_of_their_mean_size": 0.0}, "PBEsol against r²SCAN": {"on_each_member's_sign": {"agree": 3, "disagree": 0}, "on_each_pair's_order": {"agree": 2, "disagree": 0, "too_close_to_tell": 1}, "mean_difference": -0.0567, "mean_absolute_difference_as_percent_of_the_mean_size": 8.9, "mean_absolute_difference_in_changes_between_members_as_percent_of_their_mean_size": 4.2}}}, {"quantity": "shift from free aniline's C bonded to H and 2 C, in eV", "methods_and_checks": ["Plane-wave PAW DFT in VASP 6.6.1, as the difference of total energies with and without a core hole, corrected on a surface for the hole's periodic images. Each functional takes the same structure, which r²SCAN+rVV10 in our DFT code relaxed, mostly from a learned potential's proposal. Each element's binding energies are tied to one measured line, so the functionals' agreement on their size shows little, and it's their changes between members that test them. The runs have a frozen core, and on our test molecules r²SCAN's 2p shifts of Al, Si, P and S were on average 6 to 7% larger than all-electron PySCF's, by up to 0.6 eV, and some metals' were off by as large a share or more. A small shift whose initial- and final-state parts nearly cancel can be off by a larger one. A member with unlike atoms of an element gives the sort that its note names. Unless the quantity names an element, that atom can be of another element from one member to the next, as the one that binds comes first. Outside metals each face has its own zero, its vacuum level, so a change of binding energy between faces includes that of their potentials, and spectra wouldn't show it as it stands. Members can differ in their site and coverage, and their own records have the known errors."], "members": [{"member": "bare amorphous Al₂O₃", "note": "1s of C in aniline, bonded to H and 2 C; counted from free aniline's C bonded to H and 2 C (the one at 290.07 eV in r²SCAN, 1.39 and 1.39 Å from its heavy neighbours). Of its like atoms that share a line, only the one with the hole gives the shift. They differ in the gas, so a step to another member can include a change of atom.", "r²SCAN": 0.78, "HSE06": 0.78, "PBEsol": 0.71}, {"member": "amorphous Al₂O₃ with 7.2 F per nm²", "note": "1s of C in aniline, bonded to H and 2 C; counted from free aniline's C bonded to H and 2 C (the one at 290.08 eV in r²SCAN, 1.39 and 1.39 Å from its heavy neighbours); its sort is unchecked against measurements. Of its like atoms that share a line, only the one with the hole gives the shift. They differ in the gas, so a step to another member can include a change of atom.", "r²SCAN": 0.82, "HSE06": 0.82, "PBEsol": 0.77}, {"member": "amorphous Al₂O₃ with 7.2 OH per nm²", "note": "1s of C in aniline, bonded to H and 2 C; counted from free aniline's C bonded to H and 2 C (the one at 289.86 eV in r²SCAN, 1.39 and 1.40 Å from its heavy neighbours). Of its like atoms that share a line, only the one with the hole gives the shift. They differ in the gas, so a step to another member can include a change of atom.", "r²SCAN": 0.33, "HSE06": 0.35, "PBEsol": 0.25}], "agreement": {"margin": 0.1, "all methods": {"on_each_member's_sign": {"agree": 3, "disagree": 0}, "on_each_pair's_order": {"agree": 2, "disagree": 0, "too_close_to_tell": 1}}, "HSE06 against r²SCAN": {"on_each_member's_sign": {"agree": 3, "disagree": 0}, "on_each_pair's_order": {"agree": 2, "disagree": 0, "too_close_to_tell": 1}, "mean_difference": 0.00667, "mean_absolute_difference_as_percent_of_the_mean_size": 1.0, "mean_absolute_difference_in_changes_between_members_as_percent_of_their_mean_size": 4.1}, "PBEsol against r²SCAN": {"on_each_member's_sign": {"agree": 3, "disagree": 0}, "on_each_pair's_order": {"agree": 2, "disagree": 0, "too_close_to_tell": 1}, "mean_difference": -0.0667, "mean_absolute_difference_as_percent_of_the_mean_size": 10.4, "mean_absolute_difference_in_changes_between_members_as_percent_of_their_mean_size": 6.1}}}, {"quantity": "shift from the substrate's own line, of a surface atom that the species has changed, in eV", "methods_and_checks": ["Plane-wave PAW DFT in VASP 6.6.1, as the difference of total energies with and without a core hole, corrected on a surface for the hole's periodic images. Each functional takes the same structure, which r²SCAN+rVV10 in our DFT code relaxed, mostly from a learned potential's proposal. Each element's binding energies are tied to one measured line, so the functionals' agreement on their size shows little, and it's their changes between members that test them. The runs have a frozen core, and on our test molecules r²SCAN's 2p shifts of Al, Si, P and S were on average 6 to 7% larger than all-electron PySCF's, by up to 0.6 eV, and some metals' were off by as large a share or more. A small shift whose initial- and final-state parts nearly cancel can be off by a larger one. A member with unlike atoms of an element gives the sort that its note names. Unless the quantity names an element, that atom can be of another element from one member to the next, as the one that binds comes first. Outside metals each face has its own zero, its vacuum level, so a change of binding energy between faces includes that of their potentials, and spectra wouldn't show it as it stands. Members can differ in their site and coverage, and their own records have the known errors."], "members": [{"member": "bare amorphous Al₂O₃", "note": "2p3/2 of surface Al bonded to 3 O, and to N of the species", "r²SCAN": -0.68, "HSE06": -0.67, "PBEsol": -0.59}, {"member": "amorphous Al₂O₃ with 7.2 F per nm²", "note": "2p3/2 of surface Al bonded to 4 O and F, and to N of the species; its sort is unchecked against measurements", "r²SCAN": 0.34, "HSE06": 0.31, "PBEsol": 0.29}, {"member": "amorphous Al₂O₃ with 7.2 OH per nm²", "note": "2p3/2 of surface Al bonded to 5 O, and to N of the species", "r²SCAN": 0.56, "HSE06": 0.57, "PBEsol": 0.53}], "agreement": {"margin": 0.1, "all methods": {"on_each_member's_sign": {"agree": 3, "disagree": 0}, "on_each_pair's_order": {"agree": 3, "disagree": 0}}, "HSE06 against r²SCAN": {"on_each_member's_sign": {"agree": 3, "disagree": 0}, "on_each_pair's_order": {"agree": 3, "disagree": 0}, "mean_difference": -0.00333, "mean_absolute_difference_as_percent_of_the_mean_size": 3.2, "mean_absolute_difference_in_changes_between_members_as_percent_of_their_mean_size": 3.2}, "PBEsol against r²SCAN": {"on_each_member's_sign": {"agree": 3, "disagree": 0}, "on_each_pair's_order": {"agree": 3, "disagree": 0}, "mean_difference": 0.00333, "mean_absolute_difference_as_percent_of_the_mean_size": 10.8, "mean_absolute_difference_in_changes_between_members_as_percent_of_their_mean_size": 11.3}}}]}